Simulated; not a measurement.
{"formula": "RbNaNpCl6", "space_group": "P-31c", "property": "relaxed structure and formation energy", "method": {"name": "r²SCAN+U (U = 1 eV on Np)", "program": "dft", "known_error": "On 18 oxides and halides of Np and Pu in our tests, each left out of the fit of its elements' energies, it missed measured formation enthalpies by 0.04 eV per atom on average, but, partly against estimated enthalpies, it put some halides 0.05 to 0.27 too low."}, "notes": ["A learned potential took the relaxation's first steps, and DFT finished it. No distortion of lower symmetry was looked for, except any that an order of spins or orbitals brings, so the crystal may be unstable against one.", "The values with spin–orbit coupling rest on a further run, with no atom moved and the spins started along c. All the others leave it out.", "The hull is built from a list of measured and predicted phases of these elements, in the same method. Most of those were relaxed by a learned potential and then loosely by DFT, which in a few left the potential's cell as it was.", "The energies of the metals with a U, and of O₂, F₂ and Cl₂, each have a shift that is fitted to measured formation enthalpies.", "In our tests on halides, partly against estimated enthalpies, the method favoured trivalent Np too much, by up to 0.25 eV per atom, which bears on the energy above the hull.", "The formation energy is relative to bcc Rb, bcc Na, Np's fitted energy and Cl₂'s fitted energy.", "Our list of phases has no other structure of this formula, so none was compared.", "The moments on neptunium are the spins alone, without the orbital moment, which opposes the spin and is usually as large or larger. The real moments on neptunium, and their order, may be quite different, or they may vanish.", "Neptunium has no stable isotope, so this crystal is radioactive.", "The formation energy isn't corrected for spin–orbit coupling.", "In our tests on NpO₂ and PuO₂, the gap in r²SCAN+U was 0.9 to 1.4 eV too narrow (against the measured gaps in McCleskey et al., J. Appl. Phys. 113, 013515, 2013).", "With spin–orbit coupling a gap in r²SCAN+U is usually too narrow, so it needn't be nearer the real one than the gap without.", "r²SCAN+U can choose the wrong magnetic order, or give one to a crystal that really has none."], "caution": "Some of these results are doubtful; see the notes after them.", "structure": {"cell": {"a": 7.097, "c": 14.134}, "sites": [["Rb", "2b", 0, 0, 0], ["Na", "2c", "1/3", "2/3", 0.25], ["Np", "2d", "2/3", "1/3", 0.25], ["Cl", "12i", 0.0195, 0.3764, 0.6437]], "relaxed_in": "r²SCAN+U (U = 1 eV on Np)", "before_relaxation": {"source": "a calculated one from the Alexandria database", "space_group": "P-31c", "cell": {"a": 7.204, "c": 14.248}, "sites": [["Rb", "2b", 0, 0, 0], ["Na", "2c", "1/3", "2/3", 0.25], ["Np", "2d", "2/3", "1/3", 0.25], ["Cl", "12i", 0.0243, 0.3805, 0.6444]]}}, "values": {"formation_energy_eV_per_atom": -2.171, "energy_above_hull_meV_per_atom": 4, "band_gap_eV": 2.5, "gap_is_direct": true, "least_direct_gap_eV": 2.5, "density_g_per_cm3": 3.01, "volume_Å3_per_atom": 34.25, "magnetic_order": "ferromagnetic", "kind_of_order_is_decided_in_this_method": false, "net_moment_μB_per_formula_unit": 3.0, "band_gap_with_spin_orbit_eV": 2.28, "dimensions_of_bonding": 3, "is_polar": false, "nearest_neighbours_Å": {"Np–Cl": 2.62, "Na–Cl": 2.8, "Rb–Cl": 3.3}, "neighbours": {"Rb": "6 Cl at 3.30 Å [RbCl₆ octahedron, angles 86 to 94°]", "Na": "6 Cl at 2.80 Å [NaCl₆ octahedron, angles 79 to 94°]", "Np": "6 Cl at 2.62 Å [NpCl₆ octahedron, angles 85 to 94°]", "Cl": "1 Np at 2.62 Å, 1 Na at 2.80 Å and 1 Rb at 3.30 Å"}, "lowest_mixture_of_other_formulas": [{"formula": "Na2NpCl6", "space_group": "P4_2/mnm", "share_of_atoms": 0.5, "formation_energy_eV_per_atom": -2.111, "structure_is_from": "Alexandria"}, {"formula": "Rb2NpCl6", "space_group": "P2_1/c", "share_of_atoms": 0.5, "formation_energy_eV_per_atom": -2.239, "structure_is_from": "Alexandria"}], "energy_above_that_mixture_meV_per_atom": 4}, "notes_on_the_results": {"notes": ["Through its 6 Cl, Na shares edges with 3 Np. Through its 6 Cl, Np shares edges with 3 Na. That count leaves out Rb.", "The relaxed crystal is itself among the listed phases, one from Alexandria.", "The magnetic order is undecided, since the lowest states are too close to rank with confidence. The spins lie 7.1 Å or more apart and hardly couple, so they would be paramagnetic at all but the lowest temperatures.", "Occupations of the f shells' natural orbitals, out of 1 for each spin, with U = 1 eV on Np: Np, majority 1.00 × 3, 0.15, 0.14 × 2, 0.00 and minority 0.10, 0.09 × 2, 0.03 × 3, 0.00. These 5f orbitals are found without spin–orbit coupling, which would mix them, so the real states are combinations of them.", "The electrons with a U may settle in several states, and this is the lowest that a search found in this cell.", "The band gap is direct, at Γ. Both edges of the gap belong to the majority spin. The conduction bands are as low at M, to within 0.01 eV."]}, "run_times": {"relaxation_and_ground_state": ["The learned potential PET-OMat, first guess at the structure, which DFT may not use (18 atoms): 7 s on 4 vCPUs (Intel Xeon).", "r²SCAN+U single point, 10 runs (18 atoms): from 16 s (32 k-points, light settings) to 6.9 min (32 k-points, spin-polarised) on 4 vCPUs, summing to 22 min.", "r²SCAN+U single point, 7 runs (spin-polarised): from 13 s (36 atoms, 16 k-points, light settings) to 1.7 min (18 atoms, 32 k-points) on 16 vCPUs, summing to 4.8 min.", "r²SCAN+U search for the lowest filling of the orbitals, 2 runs (18 atoms, 4 k-points, spin-polarised, light settings): 24 to 26 s each on 4 vCPUs (Intel Xeon).", "r²SCAN+U relaxation (18 atoms, 32 k-points, spin-polarised, 6 steps): 73 s on 16 vCPUs (Intel Xeon).", "r²SCAN+U single point with band energies, 3 runs (18 atoms, spin-polarised): from 14 s (12 k-points, bands at 10 k-points) to 22 s (75 k-points, bands at 31 k-points) on 16 vCPUs (AMD EPYC), summing to 54 s.", "r²SCAN+U+SOC single point with band energies, 2 runs (18 atoms, 12 k-points): 57 s (bands at 10 k-points) and 5.7 min (with a search for the band edges over many further k-points) on 16 vCPUs (AMD EPYC).", "Together these used 5.1 vCPU-hours."]}}